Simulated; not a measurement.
{"formula": "La6PtIn3", "space_group": "Pnnm", "property": "Bader charges", "method": {"name": "r²SCAN, with Bader's analysis of the density", "program": "our DFT code", "known_error": "In our tests on over 100 crystals, our DFT code's and VASP's mean charges of an element differed by 0.01 e in the median, and by about 0.3 e at most, in perchlorates, where our DFT code's match a calculation with all the electrons."}, "notes": ["A Bader charge is not an oxidation state: in a salt it's usually smaller, and in an alloy it also counts how the atoms share the space.", "Our own script averages the atoms' charges, and gives any maximum of the density on a bond between two like atoms of a non-metal or metalloid to those atoms.", "Electrons between the atoms, as in an electride, count as an atom's unless the density has a maximum there.", "The values leave out spin–orbit coupling."], "structure": {"cell": {"a": 9.63, "b": 11.785, "c": 5.614}, "sites": [["La", "4g", 0.0035, 0.2352, 0], ["La", "4g", 0.3214, 0.945, 0], ["La", "4g", 0.3429, 0.562, 0], ["Pt", "2a", 0, 0, 0], ["In", "2c", 0, 0.5, 0], ["In", "4g", 0.3375, 0.2478, 0]], "relaxed_in": "r²SCAN", "starting_structure": "a calculated one from the Alexandria database"}, "values": {"mean_charges_e": {"La": 1.15, "Pt": -2.14, "In": -1.58}, "mean_basin_volumes_Å3": {"La": 27.1, "Pt": 32.9, "In": 41.1}}, "ground_state": {"method": "r²SCAN", "program": "our DFT code", "energy_above_hull_meV_per_atom": 74, "magnetic_order": "none"}, "run_times": {"this_property": ["Our DFT code, r²SCAN single point with Bader charges (20 atoms, 144 k-points): 54 s on 16 vCPUs (Intel Xeon)."]}}